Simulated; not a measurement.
{"formula": "BaAlCr2O8", "space_group": "P1", "property": "phonon spectrum", "method": {"name": "harmonic phonons by finite displacements in r²SCAN+U", "program": "Our DFT code for the forces and phonopy 4.13 for the interpolation, with our own scripts for the force constants and sums", "known_error": "In our tests of r²SCAN, 11 of 136 crystals with a measured structure had an imaginary mode, and in 7 crystals whose lowest mode was at 20i to 73i cm⁻¹, VASP's lay within 9 cm⁻¹ of it."}, "notes": ["The force constants are from frozen waves at 8 distinct wavevectors, on a superlattice that is at least 10 Å across. The softest waves were calculated again with more k-points.", "The zone's boundary is listed only where a wave doubles the cell.", "The dispersion's lines are in the reciprocal axes of the conventional cell, and run from Γ up to the wave that doubles the primitive cell. A point with * is interpolated, which is least sure for the lowest branches, and can make a real mode imaginary. Without the LO–TO splitting, its longitudinal modes may be too low at ζ = 0, and any interpolated point is less sure.", "A negative frequency is an imaginary one.", "Wavevectors q are in the reciprocal axes of the conventional cell.", "The remaining notes are on the crystal's structure and ground state.", "r²SCAN+U can choose the wrong magnetic order, or give one to a crystal that really has none.", "With a U, an order of the d orbitals can distort a crystal far more than it really does."], "caution": "Some of these results are doubtful; see the notes after them.", "structure": {"cell": {"a": 5.177, "b": 5.182, "c": 7.228, "alpha": 90.24, "beta": 90.13, "gamma": 119.89}, "sites": [["Ba", "1a", 0, 0, 0], ["Al", "1a", 0.9991, 0.0029, 0.4806], ["Cr", "1a", 0.3327, 0.6722, 0.7155], ["Cr", "1a", 0.6694, 0.3367, 0.2637], ["O", "1a", 0.0913, 0.3316, 0.6455], ["O", "1a", 0.231, 0.9149, 0.6522], ["O", "1a", 0.3198, 0.2373, 0.3323], ["O", "1a", 0.3363, 0.6712, 0.9398], ["O", "1a", 0.6742, 0.7745, 0.6462], ["O", "1a", 0.6761, 0.3528, 0.0341], ["O", "1a", 0.756, 0.0744, 0.3266], ["O", "1a", 0.9305, 0.6801, 0.3366]], "relaxed_in": "r²SCAN+U (U = 1 eV on Cr)", "starting_structure": "a calculated one from the Alexandria database"}, "values": {"has_imaginary_modes": true, "most_imaginary_frequency_cm-1": -36, "most_imaginary_at": "q = (1/2, 1/2, 0)", "highest_frequency_cm-1": 1029, "optical_frequencies_at_gamma_cm-1": [80, 82, 98, 103, 115, 152, 164, 169, 194, 198, 206, 246, 280, 311, 336, 348, 370, 377, 386, 415, 422, 430, 435, 483, 491, 719, 800, 820, 880, 893, 905, 942, 987], "frequencies_at_zone_boundary_cm-1": {"q = (1/2, 1/2, 0)": [-36, 56, 73, 90, 105, 112, 120, 137, 155, 170, 197, 220, 231, 252, 258, 272, 289, 314, 325, 344, 348, 356, 400, 412, 421, 455, 494, 500, 688, 726, 817, 873, 900, 912, 946, 1020], "q = (0, 1/2, 1/2)": [-11, 48, 85, 92, 95, 112, 136, 142, 158, 183, 200, 212, 230, 238, 250, 268, 298, 312, 320, 336, 356, 364, 402, 418, 427, 456, 487, 507, 628, 743, 805, 843, 899, 934, 948, 1025], "q = (1/2, 0, 1/2)": [12, 58, 84, 92, 100, 114, 142, 155, 169, 175, 205, 219, 222, 229, 253, 271, 293, 319, 322, 332, 350, 364, 402, 415, 425, 441, 487, 509, 660, 746, 813, 865, 897, 925, 948, 1019], "q = (1/2, 1/2, 1/2)": [22, 51, 85, 92, 101, 108, 135, 147, 159, 170, 184, 222, 228, 244, 258, 271, 306, 309, 326, 341, 350, 361, 392, 416, 426, 448, 492, 503, 675, 721, 817, 873, 906, 914, 948, 1014], "q = (0, 0, 1/2)": [48, 53, 67, 73, 81, 88, 100, 104, 149, 160, 162, 202, 208, 213, 241, 285, 316, 335, 349, 369, 377, 384, 405, 423, 426, 435, 484, 492, 787, 799, 818, 853, 892, 902, 943, 990], "q = (0, 1/2, 0)": [51, 54, 76, 86, 113, 115, 130, 136, 150, 171, 202, 214, 232, 239, 252, 273, 296, 309, 325, 332, 347, 361, 408, 418, 426, 465, 487, 506, 604, 757, 807, 834, 898, 932, 948, 1029], "q = (1/2, 0, 0)": [55, 59, 75, 95, 104, 120, 127, 145, 159, 181, 211, 214, 220, 232, 257, 273, 294, 316, 319, 332, 351, 361, 410, 414, 420, 455, 488, 504, 632, 760, 811, 868, 895, 920, 945, 1025]}, "dispersion_cm-1": {"(ζ, 0, 0)": {"ζ = 0": [0, 0, 0, 80, 82, 98, 103, 115, 152, 164, 169, 194, 198, 206, 246, 280, 311, 336, 348, 370, 377, 386, 415, 422, 430, 435, 483, 491, 719, 800, 820, 880, 893, 905, 942, 987], "ζ = 1/24*": [-12, 9, 17, 79, 82, 98, 104, 117, 152, 165, 170, 193, 199, 207, 246, 281, 311, 335, 348, 369, 377, 386, 415, 420, 429, 438, 483, 491, 716, 800, 821, 879, 893, 904, 944, 987], "ζ = 1/4*": [39, 51, 56, 74, 95, 112, 115, 138, 153, 163, 174, 196, 209, 233, 243, 287, 303, 321, 330, 356, 367, 380, 407, 415, 428, 460, 484, 492, 669, 801, 813, 854, 896, 907, 954, 1007], "ζ = 1/2": [55, 59, 75, 95, 104, 120, 127, 145, 159, 181, 211, 214, 220, 232, 257, 273, 294, 316, 319, 332, 351, 361, 410, 414, 420, 455, 488, 504, 632, 760, 811, 868, 895, 920, 945, 1025]}, "(0, ζ, 0)": {"ζ = 0": [0, 0, 0, 80, 82, 98, 103, 115, 152, 164, 169, 194, 198, 206, 246, 280, 311, 336, 348, 370, 377, 386, 415, 422, 430, 435, 483, 491, 719, 800, 820, 880, 893, 905, 942, 987], "ζ = 1/24*": [-8, 10, 15, 79, 82, 97, 104, 117, 151, 165, 170, 194, 198, 207, 246, 280, 311, 335, 348, 369, 378, 386, 415, 421, 429, 437, 483, 491, 717, 800, 819, 881, 893, 901, 945, 987], "ζ = 1/4*": [26, 47, 55, 69, 92, 104, 121, 134, 149, 159, 177, 205, 210, 231, 242, 282, 303, 321, 335, 350, 371, 381, 408, 416, 427, 459, 486, 495, 663, 797, 807, 840, 894, 914, 954, 1012], "ζ = 1/2": [51, 54, 76, 86, 113, 115, 130, 136, 150, 171, 202, 214, 232, 239, 252, 273, 296, 309, 325, 332, 347, 361, 408, 418, 426, 465, 487, 506, 604, 757, 807, 834, 898, 932, 948, 1029]}, "(0, 0, ζ)": {"ζ = 0": [0, 0, 0, 80, 82, 98, 103, 115, 152, 164, 169, 194, 198, 206, 246, 280, 311, 336, 348, 370, 377, 386, 415, 422, 430, 435, 483, 491, 719, 800, 820, 880, 893, 905, 942, 987], "ζ = 1/4*": [34, 36, 52, 70, 76, 95, 104, 113, 154, 158, 165, 199, 203, 209, 244, 283, 314, 335, 349, 369, 377, 385, 410, 423, 428, 435, 484, 491, 747, 800, 821, 871, 893, 903, 943, 988], "ζ = 1/2": [48, 53, 67, 73, 81, 88, 100, 104, 149, 160, 162, 202, 208, 213, 241, 285, 316, 335, 349, 369, 377, 384, 405, 423, 426, 435, 484, 492, 787, 799, 818, 853, 892, 902, 943, 990]}}, "density_of_states": {"bin_width_cm-1": 100, "percent_of_modes": [13, 19, 14, 17, 14, 1, 2, 3, 8, 7, 2], "percent_imaginary": 0.2}, "mean_frequency_cm-1": null, "zero_point_energy_meV_per_atom": null, "vibrational_entropy_J_per_K_mol_atoms": null, "isochoric_heat_capacity_J_per_K_mol_atoms": null}, "ground_state": {"method": "r²SCAN+U", "program": "our DFT code", "energy_above_hull_meV_per_atom": 81, "magnetic_order": "antiferromagnetic", "kind_of_order_is_decided_in_this_method": false}, "notes_on_the_results": {"notes": ["With so small a gap the electrons are smeared by 0.15 eV, as a metal's are, which can put some of them across it.", "The band gap in r²SCAN+U is too small for Born charges, so the LO–TO splitting is left out near Γ, and the top of each band of modes may be too low. So may the highest frequency, and any gap between the bands may be too wide or not be real.", "There are imaginary modes at 2 of the 8 wavevectors that were calculated. The lowest calculated mode is 36i cm⁻¹ at q = (1/2, 1/2, 0). It has 70% of its kinetic energy on Ba and 21% on O. Ba moves furthest. So the crystal would distort at 0 K, unless zero-point motion prevents it. Heat can make such a structure stable, which harmonic phonons can't show.", "The sums over the modes don't count as values, since they need every mode to be real. With every imaginary mode, which is 0.2% of all, taken as a real one of the same size, the sums over the zone give a mean frequency of 389 cm⁻¹, a zero-point energy of 72.3 meV per atom, and at 298 K an entropy of 21.3 and a heat capacity of 18.3 J/(K·mol of atoms). The lowest gap in the spectrum runs from 467 to 476 cm⁻¹.", "The forces are those of its calculated antiferromagnetic order at 0 K.", "Its d or f orbitals are ordered, and how its modes split depends on which of their states the search found.", "The remaining notes are on the crystal's structure and ground state.", "The crystal's relaxation began in space group P-3m1 with 12 atoms in the primitive cell, and didn't keep that symmetry.", "Against the structure on which the magnetic orders were first compared, the lowest one's relaxation strains the crystal by up to 2.9% and shifts atoms by up to 0.49 Å.", "In our tests on oxides of tetravalent or pentavalent Cr, so narrow a gap in r²SCAN with a U was typically a quarter of HSE06's. So it may be several times too narrow, though the only one that we could set against measurement was too wide."]}, "run_times": {"this_property": ["Our DFT code, r²SCAN+U single point, 383 runs (spin-polarised): from 85 s (24 atoms, 240 k-points) to 25 min (48 atoms, 240 k-points) on 16 vCPUs, summing to 46 h.", "Our DFT code, r²SCAN+U single point, 87 runs (48 atoms, 240 k-points, spin-polarised): 3.3 to 15 min each on 32 vCPUs, summing to 13 h.", "phonopy, phonon spectrum and thermal properties from given force constants (12 atoms): 2 s on 4 vCPUs (AMD EPYC).", "phonopy, phonon density of states from given force constants (12 atoms): 2 s on 4 vCPUs (AMD EPYC).", "phonopy, phonon dispersion from given force constants (12 atoms): 1 s on 4 vCPUs (AMD EPYC).", "Together these used 1152 vCPU-hours."]}}